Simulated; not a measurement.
{"formula": "Sc6P3TeS2", "space_group": "C2/m", "property": "plasma frequency and Fermi velocity", "method": {"name": "r²SCAN", "program": "The DFT code and BoltzTraP2 26.3.1", "known_error": "In our tests on 28 metals, its plasma frequencies missed the measured ones by 13% in the median and were mostly too high, most of all in the magnets Fe and FeSn, at 1.7 and 2.6 times the measured."}, "notes": ["BoltzTraP2 interpolated the bands from 5538 irreducible k-points. The sums over the Fermi surface are at 300 K, without spin–orbit coupling. The plasma frequency is Drude's, unscreened. All electrons are taken to have one mean free path λ, which isn't calculated. Correlations that make electrons heavier are left out."], "values": {"plasma_frequency_eV": 3.69, "rms_fermi_velocity_1e5_m_per_s": 5.17, "resistivity_times_mean_free_path_1e-16_ohm_m2": 19.8, "lowest_plasma_frequency_eV": 2.9, "highest_plasma_frequency_eV": 4.23, "resistivity_times_mean_free_path_along_best_axis_1e-16_ohm_m2": 16.3, "resistivity_times_mean_free_path_along_worst_axis_1e-16_ohm_m2": 29.1}, "structure": {"cell": {"a": 16.64, "b": 3.789, "c": 7.675, "beta": 104}, "sites": [["Sc", "4i", 0.1651, 0, 0.0898], ["Sc", "4i", 0.1779, 0, 0.5814], ["Sc", "4i", 0.4989, 0, 0.7789], ["P", "2a", 0, 0, 0], ["P", "4i", 0.3357, 0, 0.6687], ["Te", "2c", 0, 0, 0.5], ["S", "4i", 0.3311, 0, 0.1645]], "relaxed_in": "r²SCAN", "starting_structure": "a calculated one from the Alexandria database"}, "ground_state": {"method": "r²SCAN", "program": "dft", "energy_above_hull_meV_per_atom": 50, "magnetic_order": "none"}, "notes_on_the_results": {"notes": ["The plasma frequency is 4.23 eV at 15° from the normal to the bc plane, 3.82 along b and 2.90 at 15° from c, with a root mean square of 3.69. On their own k-mesh, these sums have 0.38 states per eV and atom at the Fermi level.", "The resistivity times λ is 16.3 × 10⁻¹⁶ Ω m² at 17° from the normal to the bc plane, 17.8 along b and 29.1 at 17° from c, with a harmonic mean of 19.8."]}, "run_times": {"this_property": ["r²SCAN single point with band energies, 11 runs (12 atoms, 192 k-points): from 12 s (bands at 86 k-points) to 62 s (bands at 1,846 k-points) on 16 vCPUs (AMD EPYC), summing to 5.4 min.", "BoltzTraP2, band interpolation and Boltzmann transport, 4 runs (12 atoms, 5 bands): from 4 s (86 irreducible k-points) to 19 s (1,897 irreducible k-points) on 4 vCPUs (AMD EPYC), summing to 32 s.", "BoltzTraP2, band interpolation and Boltzmann transport (12 atoms, 5 bands, 5,538 irreducible k-points): 1.9 min on 32 vCPUs (AMD EPYC).", "Together these used 2.5 vCPU-hours."]}}